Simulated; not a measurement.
{"formula": "CaRuO4", "space_group": "Pbcn", "property": "surface energy and band edges", "of": {"face": "(0 1 0)", "termination": "2 O, with Ru at 0.61 Å beneath it as cut"}, "method": {"name": "r²SCAN on a slab, with HSE06 for the band edges that are marked so", "program": "dft"}, "notes": ["The cut breaks 15.3 Ca–O (2.94 Å) and 15.3 Ru–O (2.18 Å) bonds per nm², for the two new faces together.", "The slab is bare and stoichiometric. A learned potential (PET-OMat) chose its cut and starting positions, from which r²SCAN relaxed it, with its middle held.", "The remaining notes are on the crystal's structure and ground state.", "r²SCAN can choose the wrong magnetic order, or give one to a crystal that really has none."], "caution": "Some of these results are doubtful; see the notes after them.", "structure": {"cell": {"a": 5.239, "b": 12.071, "c": 4.989}, "sites": [["Ca", "4c", 0, 0.1454, 0.25], ["Ru", "4c", 0, 0.4151, 0.25], ["O", "8d", 0.2172, 0.4659, 0.514], ["O", "8d", 0.1938, 0.3124, 0.0898]], "relaxed_in": "r²SCAN", "starting_structure": "a calculated one from the Open Quantum Materials Database", "slab": {"atoms": 48, "thickness_A": 24.1, "surface_cell": {"a": 4.99, "b": 5.24, "gamma": 90.0}}}, "values": {"surface_energy_J_per_m2": null, "ionisation_energy_eV": null, "electron_affinity_eV": null}, "ground_state": {"method": "r²SCAN", "program": "dft", "energy_above_hull_meV_per_atom": 3, "magnetic_order": "antiferromagnetic"}, "notes_on_the_results": {"notes": ["The slab, or the cell that it's set against, may not have kept the crystal's state of spins and orbitals, since the slab has under a quarter of that cell's gap. So its figures are unreliable, and none is given as a value.", "The remaining notes are on the crystal's structure and ground state.", "Without a U, the gap in r²SCAN of a compound with moments on an open d shell can be several times too narrow.", "The ground state leaves out spin–orbit coupling, which is strong on Ru, and can change or remove the moments, and with them the order and any gap."], "on_the_method": {"known_error": "None applies, since it gives no value."}}, "run_times": {"this_property": ["The learned potential PET-OMat, first guess at the structure, which DFT may not use (24 atoms): 9 s on 4 vCPUs (Intel Xeon).", "The learned potential PET-OMat, screening and relaxations of candidate slabs, 3 runs (at most 96 atoms): from 57 s (1 face) to 8.2 min (12 faces) on 16 vCPUs (AMD EPYC), summing to 12 min.", "r²SCAN relaxation in a fixed cell, 8 runs (spin-polarised, cell with vacuum): from 42 s (24 atoms, 25 k-points, 6 steps) to 8.2 min (120 atoms, 10 k-points, 7 steps) on 16 vCPUs (AMD EPYC), summing to 41 min.", "r²SCAN single point, 15 runs (spin-polarised): from 21 s (24 atoms, 16 k-points, cell with vacuum) to 7.5 min (144 atoms, 12 k-points, cell with vacuum) on 16 vCPUs (AMD EPYC), summing to 35 min.", "r²SCAN single point with band energies, 5 runs (spin-polarised): from 15 s (24 atoms, 64 k-points, bands at 1 k-point) to 15 min (144 atoms, 12 k-points, bands at 17 k-points, cell with vacuum) on 16 vCPUs (AMD EPYC), summing to 37 min.", "r²SCAN single point with band energies (24 atoms, 24 k-points, bands at 1 k-point, spin-polarised): 34 s on 4 vCPUs (AMD EPYC).", "HSE06 single point with band energies (24 atoms, 24 k-points, bands at 5 k-points, spin-polarised): 1.8 min on 16 vCPUs (AMD EPYC).", "HSE06 single point (96 atoms, 6 k-points, spin-polarised, cell with vacuum): 17 min on 16 vCPUs (AMD EPYC).", "HSE06 single point (24 atoms, 16 k-points, spin-polarised, cell with vacuum): 16 min on 16 vCPUs (AMD EPYC).", "HSE06 single point, 2 runs (72 atoms, 8 k-points, spin-polarised, cell with vacuum): 97 min to 1.9 h each on 32 vCPUs (AMD EPYC).", "Together these used 154 vCPU-hours.", "These runs were for 4 cuts of its faces together."]}}